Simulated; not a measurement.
{"formula": "Sn2(PO4)2(SO4)", "space_group": "Cc", "property": "spin–orbit splittings at the band edges", "method": {"name": "r²SCAN with spin–orbit coupling", "program": "dft", "known_error": "In our tests on 11 semiconductors with no atom heavier than tellurium, r²SCAN's split-off energies were typically 5% under the measured ones (in Carrier and Wei, arXiv:cond-mat/0403409), while its gaps are usually too narrow, and its spin splittings have had only one test against measurement (Sakano et al., arXiv:1205.3005)."}, "notes": ["The bands, and so the gap, were made self-consistent with spin–orbit coupling, with no atom moved.", "The remaining notes are on the crystal's structure and ground state.", "The gap in r²SCAN is typically 20 to 30% too narrow, by our tests."], "caution": "The crystal's structure or ground state is in some doubt; see the notes after the results.", "structure": {"cell": {"a": 14.86, "b": 8.634, "c": 8.947, "beta": 124.51}, "sites": [["Sn", "4a", 0, 0.241, 0], ["Sn", "4a", 0.2233, 0.2502, 0.6277], ["P", "4a", 0.1124, 0.0288, 0.814], ["P", "4a", 0.2564, 0.4072, 0.3255], ["S", "4a", 0.4624, 0.0892, 0.7977], ["O", "4a", 0.0638, 0.1364, 0.8843], ["O", "4a", 0.0187, 0.073, 0.1674], ["O", "4a", 0.0682, 0.347, 0.4408], ["O", "4a", 0.145, 0.344, 0.1747], ["O", "4a", 0.2026, 0.073, 0.4658], ["O", "4a", 0.1619, 0.1215, 0.7336], ["O", "4a", 0.279, 0.3818, 0.5137], ["O", "4a", 0.2587, 0.4166, 0.8063], ["O", "4a", 0.3455, 0.3271, 0.3159], ["O", "4a", 0.3793, 0.1628, 0.8155], ["O", "4a", 0.4602, 0.0797, 0.3162], ["O", "4a", 0.4387, 0.1157, 0.6158]], "relaxed_in": "r²SCAN", "starting_structure": "a calculated one from the Materials Project"}, "values": {"r²SCAN_gap_without_the_coupling_eV": 4.1, "r²SCAN_gap_with_the_coupling_eV": 4.1, "valence_top_at": "Γ", "conduction_bottom_at": "Γ", "valence_spin_splitting_meV": 0, "valence_spin_splitting_coefficient_α_eV_Å": "under 0.05", "conduction_spin_splitting_meV": 0, "conduction_spin_splitting_coefficient_α_eV_Å": "under 0.05"}, "ground_state": {"method": "r²SCAN", "program": "dft", "energy_above_hull_meV_per_atom": 0, "magnetic_order": "none"}, "notes_on_the_results": {"notes": ["Without the coupling, neither edge is a threefold level that lies clear of the other bands, so no split-off energy is given.", "Spins at the valence edge: the band's two branches lie within 1 meV of each other. Near Γ they have no splitting that is linear in k, or one with a coefficient under 0.05 eV Å. The fit gives about 0.005, which is too small to be resolved here.", "Spins at the conduction edge: the band's two branches lie within 1 meV of each other. Near Γ they have no splitting that is linear in k, or one with a coefficient under 0.05 eV Å. The fit gives about 0.007, which is too small to be resolved here.", "The remaining notes are on the crystal's structure and ground state.", "The crystal's relaxation moved far from the starting structure."]}, "run_times": {"this_property": ["r²SCAN+SOC single point with band energies (34 atoms, 24 k-points, with a search for the band edges over many further k-points): 2.3 min on 16 vCPUs (AMD EPYC)."]}}